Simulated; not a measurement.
{"formula": "Ni3Se4O10Cl2", "space_group": "C2/m", "property": "infrared spectrum", "method": {"name": "r²SCAN+U (U = 2.4 eV on Ni), from the harmonic vibrations at Γ and the Born charges, with those charges from Berry phases, and with the electronic permittivity in HSE06", "program": "dft", "known_error": "In our tests of r²SCAN on 200 measured infrared and Raman lines of 41 crystals, half of the frequencies were within 1.6% and nine in ten within 7%, soft ones worst, but no intensity was compared with a measurement; none of those tests was on a magnet."}, "notes": ["In our tests HSE06's electronic permittivity was 5% below the measured one in MnO, and 7 to 25% below PBEsol+U's in four oxides.", "By symmetry, the optical modes are 13Ag + 14Bg, seen in Raman spectra alone; and 12Au + 15Bu, seen in infrared spectra alone.", "Only a few kinds of bond are examined in naming a mode's motion, so it may also stretch others.", "The lines are at their harmonic, transverse frequencies. Stability away from Γ wasn't calculated. Intensities are areas, averaged over directions and for a mole of the formula as it's written. A relative one has the largest as 100, and is null where symmetry forbids the line. Brackets give the direction of the field that is absorbed. Only the main shares of the kinetic energy are given.", "The remaining notes are on the crystal's structure and ground state.", "In our tests on oxides of divalent Mn or Ni, the gap in r²SCAN with a U was mostly too narrow, by up to 1.8 eV.", "r²SCAN+U can choose the wrong magnetic order, or give one to a crystal that really has none."], "structure": {"cell": {"a": 7.263, "b": 13.847, "c": 5.771, "beta": 106.79}, "sites": [["Ni", "2a", 0, 0, 0], ["Ni", "4h", 0, 0.1272, 0.5], ["Se", "8j", 0.1517, 0.338, 0.7769], ["Cl", "4i", 0.2031, 0, 0.7438], ["O", "4h", 0, 0.3879, 0.5], ["O", "8j", 0.1405, 0.1095, 0.2345], ["O", "8j", 0.1854, 0.2236, 0.7109]], "relaxed_in": "r²SCAN+U (U = 2.4 eV on Ni)", "starting_structure": "a calculated one from the Materials Project"}, "values": {"infrared_active_lines": 27, "strongest_line_cm-1": 583, "its_intensity_km_per_mol": 3046, "total_intensity_km_per_mol": 9460, "highest_polar_longitudinal_frequency_cm-1": 910, "lines": [{"frequency_cm-1": 73, "symmetry": "Bu (⊥ b)", "relative_intensity": 2, "raman_active": false, "kinetic_energy": "Se 44%, O 38%"}, {"frequency_cm-1": 79, "symmetry": "Bg", "relative_intensity": null, "raman_active": true, "kinetic_energy": "O 50%, Se 49%"}, {"frequency_cm-1": 96, "symmetry": "Bg", "relative_intensity": null, "raman_active": true, "kinetic_energy": "O 53%, Se 34%"}, {"frequency_cm-1": 100, "symmetry": "Au (∥ b)", "relative_intensity": 0, "raman_active": false, "kinetic_energy": "O 55%, Se 35%"}, {"frequency_cm-1": 101, "symmetry": "Bu (⊥ b)", "relative_intensity": 1, "raman_active": false, "kinetic_energy": "O 47%, Se 33%"}, {"frequency_cm-1": 109, "symmetry": "Bg", "relative_intensity": null, "raman_active": true, "kinetic_energy": "Se 48%, Ni 32%, O 17%"}, {"frequency_cm-1": 117, "symmetry": "Ag", "relative_intensity": null, "raman_active": true, "kinetic_energy": "Se 66%, O 24%", "motion": "shifts Se₂O₅ groups"}, {"frequency_cm-1": 121, "symmetry": "Bg", "relative_intensity": null, "raman_active": true, "kinetic_energy": "Se 42%, O 42%, Ni 16%"}, {"frequency_cm-1": 142, "symmetry": "Bg", "relative_intensity": null, "raman_active": true, "kinetic_energy": "O 41%, Ni 29%, Se 25%"}, {"frequency_cm-1": 144, "symmetry": "Bu (⊥ b)", "relative_intensity": 0, "raman_active": false, "kinetic_energy": "Cl 35%, O 33%, Ni 25%"}, {"frequency_cm-1": 148, "symmetry": "Ag", "relative_intensity": null, "raman_active": true, "kinetic_energy": "Se 59%, O 27%", "motion": "turns Se₂O₅ groups"}, {"frequency_cm-1": 149, "symmetry": "Au (∥ b)", "relative_intensity": 2, "raman_active": false, "kinetic_energy": "O 53%, Se 26%, Ni 19%", "motion": "bends Se₂O₅ groups"}, {"frequency_cm-1": 172, "symmetry": "Bu (⊥ b)", "relative_intensity": 2, "raman_active": false, "kinetic_energy": "Ni 69%, O 25%"}, {"frequency_cm-1": 179, "symmetry": "Ag", "relative_intensity": null, "raman_active": true, "kinetic_energy": "Ni 36%, Se 30%, O 29%"}, {"frequency_cm-1": 181, "symmetry": "Bu (⊥ b)", "relative_intensity": 3, "raman_active": false, "kinetic_energy": "Cl 49%, Ni 24%, Se 17%"}, {"frequency_cm-1": 182, "symmetry": "Bg", "relative_intensity": null, "raman_active": true, "kinetic_energy": "Cl 57%, Ni 25%"}, {"frequency_cm-1": 187, "symmetry": "Au (∥ b)", "relative_intensity": 0, "raman_active": false, "kinetic_energy": "Se 40%, O 28%, Ni 27%"}, {"frequency_cm-1": 195, "symmetry": "Ag", "relative_intensity": null, "raman_active": true, "kinetic_energy": "Cl 49%, O 35%"}, {"frequency_cm-1": 198, "symmetry": "Au (∥ b)", "relative_intensity": 0, "raman_active": false, "kinetic_energy": "Ni 63%, Cl 24%"}, {"frequency_cm-1": 207, "symmetry": "Bu (⊥ b)", "relative_intensity": 3, "raman_active": false, "kinetic_energy": "Ni 54%, Cl 23%, O 16%"}, {"frequency_cm-1": 217, "symmetry": "Ag", "relative_intensity": null, "raman_active": true, "kinetic_energy": "Cl 59%, Ni 25%"}, {"frequency_cm-1": 219, "symmetry": "Bg", "relative_intensity": null, "raman_active": true, "kinetic_energy": "Ni 35%, Cl 32%, Se 21%"}, {"frequency_cm-1": 223, "symmetry": "Au (∥ b)", "relative_intensity": 5, "raman_active": false, "kinetic_energy": "Cl 59%, Se 22%, Ni 15%"}, {"frequency_cm-1": 240, "symmetry": "Bu (⊥ b)", "relative_intensity": 7, "raman_active": false, "kinetic_energy": "Ni 68%, Se 19%"}, {"frequency_cm-1": 242, "symmetry": "Ag", "relative_intensity": null, "raman_active": true, "kinetic_energy": "Cl 66%, Ni 16%"}, {"frequency_cm-1": 246, "symmetry": "Bg", "relative_intensity": null, "raman_active": true, "kinetic_energy": "O 57%, Ni 29%"}, {"frequency_cm-1": 253, "symmetry": "Bu (⊥ b)", "relative_intensity": 2, "raman_active": false, "kinetic_energy": "O 59%, Se 26%", "motion": "bends Se₂O₅ groups"}, {"frequency_cm-1": 262, "symmetry": "Au (∥ b)", "relative_intensity": 11, "raman_active": false, "kinetic_energy": "O 54%, Ni 35%"}, {"frequency_cm-1": 271, "symmetry": "Bu (⊥ b)", "relative_intensity": 2, "raman_active": false, "kinetic_energy": "O 68%, Ni 16%", "motion": "bends Se₂O₅ groups"}, {"frequency_cm-1": 287, "symmetry": "Bg", "relative_intensity": null, "raman_active": true, "kinetic_energy": "O 85%", "motion": "bends Se₂O₅ groups"}, {"frequency_cm-1": 288, "symmetry": "Ag", "relative_intensity": null, "raman_active": true, "kinetic_energy": "O 98%", "motion": "bends Se₂O₅ groups"}, {"frequency_cm-1": 293, "symmetry": "Bu (⊥ b)", "relative_intensity": 2, "raman_active": false, "kinetic_energy": "Cl 37%, Ni 36%, O 26%"}, {"frequency_cm-1": 301, "symmetry": "Au (∥ b)", "relative_intensity": 1, "raman_active": false, "kinetic_energy": "O 59%, Se 37%", "motion": "bends Se₂O₅ groups"}, {"frequency_cm-1": 319, "symmetry": "Ag", "relative_intensity": null, "raman_active": true, "kinetic_energy": "O 55%, Se 34%", "motion": "bends Se₂O₅ groups"}, {"frequency_cm-1": 366, "symmetry": "Bg", "relative_intensity": null, "raman_active": true, "kinetic_energy": "O 84%", "motion": "bends Se₂O₅ groups"}, {"frequency_cm-1": 368, "symmetry": "Bu (⊥ b)", "relative_intensity": 33, "raman_active": false, "kinetic_energy": "O 74%, Ni 18%", "motion": "bends Se₂O₅ groups"}, {"frequency_cm-1": 401, "symmetry": "Au (∥ b)", "relative_intensity": 0, "raman_active": false, "kinetic_energy": "O 74%, Se 25%", "motion": "bends Se₂O₅ groups"}, {"frequency_cm-1": 412, "symmetry": "Ag", "relative_intensity": null, "raman_active": true, "kinetic_energy": "O 76%, Se 21%", "motion": "bends Se₂O₅ groups"}, {"frequency_cm-1": 445, "symmetry": "Au (∥ b)", "relative_intensity": 6, "raman_active": false, "kinetic_energy": "O 83%, Se 17%", "motion": "stretches Se–O symmetrically"}, {"frequency_cm-1": 468, "symmetry": "Ag", "relative_intensity": null, "raman_active": true, "kinetic_energy": "O 84%, Se 16%", "motion": "stretches Se–O symmetrically"}, {"frequency_cm-1": 474, "symmetry": "Bu (⊥ b)", "relative_intensity": 14, "raman_active": false, "kinetic_energy": "O 87%", "motion": "bends Se₂O₅ groups"}, {"frequency_cm-1": 478, "symmetry": "Bg", "relative_intensity": null, "raman_active": true, "kinetic_energy": "O 89%", "motion": "bends Se₂O₅ groups"}, {"frequency_cm-1": 485, "symmetry": "Ag", "relative_intensity": null, "raman_active": true, "kinetic_energy": "O 85%", "motion": "bends Se₂O₅ groups"}, {"frequency_cm-1": 496, "symmetry": "Au (∥ b)", "relative_intensity": 3, "raman_active": false, "kinetic_energy": "O 88%", "motion": "bends Se₂O₅ groups"}, {"frequency_cm-1": 583, "symmetry": "Bu (⊥ b)", "relative_intensity": 100, "raman_active": false, "kinetic_energy": "O 90%", "motion": "stretches Se–O antisymmetrically"}, {"frequency_cm-1": 603, "symmetry": "Bg", "relative_intensity": null, "raman_active": true, "kinetic_energy": "O 86%", "motion": "stretches Se–O antisymmetrically"}, {"frequency_cm-1": 748, "symmetry": "Bu (⊥ b)", "relative_intensity": 33, "raman_active": false, "kinetic_energy": "O 82%, Se 17%", "motion": "stretches Se–O antisymmetrically"}, {"frequency_cm-1": 760, "symmetry": "Bg", "relative_intensity": null, "raman_active": true, "kinetic_energy": "O 83%, Se 16%", "motion": "stretches Se–O antisymmetrically"}, {"frequency_cm-1": 776, "symmetry": "Ag", "relative_intensity": null, "raman_active": true, "kinetic_energy": "O 82%, Se 18%", "motion": "stretches Se–O antisymmetrically"}, {"frequency_cm-1": 776, "symmetry": "Au (∥ b)", "relative_intensity": 38, "raman_active": false, "kinetic_energy": "O 84%, Se 16%", "motion": "stretches Se–O"}, {"frequency_cm-1": 840, "symmetry": "Bg", "relative_intensity": null, "raman_active": true, "kinetic_energy": "O 90%", "motion": "stretches Se–O"}, {"frequency_cm-1": 850, "symmetry": "Bu (⊥ b)", "relative_intensity": 7, "raman_active": false, "kinetic_energy": "O 90%", "motion": "stretches Se–O"}, {"frequency_cm-1": 852, "symmetry": "Ag", "relative_intensity": null, "raman_active": true, "kinetic_energy": "O 88%", "motion": "stretches Se–O symmetrically"}, {"frequency_cm-1": 868, "symmetry": "Au (∥ b)", "relative_intensity": 33, "raman_active": false, "kinetic_energy": "O 86%", "motion": "stretches Se–O"}]}, "ground_state": {"method": "r²SCAN+U", "program": "dft", "energy_above_hull_meV_per_atom": 0, "magnetic_order": "ferrimagnetic"}, "notes_on_the_results": {"notes": ["The Born charges, as means over directions and each element's atoms, are 2.24 for Ni, 2.91 for Se, −1.05 for Cl and −1.63 for O. A line's dipole needn't follow from the mean Born charges, since their principal values run from 1.72 to 2.61 for Ni, from 1.69 to 3.99 for Se and from −4.27 to −0.61 for O."]}, "run_times": {"this_property": ["r²SCAN+U finite-difference Γ-point phonons with their ground state (19 atoms, 36 k-points, spin-polarised): 4.1 min on 16 vCPUs (AMD EPYC).", "r²SCAN+U single point with Berry-phase polarisation, 31 runs (19 atoms, 4×4×4 k-mesh, spin-polarised): 10 to 40 s each on 16 vCPUs (AMD EPYC), summing to 12 min.", "HSE06 single point (19 atoms, 12 k-points, spin-polarised): 29 s on 16 vCPUs (AMD EPYC).", "HSE06 DFPT permittivity and Born charges with their ground state (19 atoms, 12 k-points, further k-points of its own for the field's response, spin-polarised): 5.7 min on 16 vCPUs (AMD EPYC).", "Together these used 5.9 vCPU-hours."]}}